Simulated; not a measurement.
{"film": "amorphous Ga₂O₃", "defect": "two H in an oxygen vacancy", "method": "Plane-wave PAW DFT in VASP 6.6.1, with the potentials In_d, Ga_d_GW, Zn, O and H, at 450 eV, in a periodic amorphous cell of about 72 metal atoms, made self-consistent at the one k-point (¼, ¼, ¼). Each run begins with a rough one in PBEsol, which in a charged cell gives a BRMIX warning, as it starts from neutral atoms. Every run is a single point at a structure that r²SCAN relaxed in our DFT code, in a cell that a learned potential had quenched. A defect's structure is a minimum from a search about one site. It needn't be the lowest there, nor its charge the stable one. The cell has one defect for about 100 O, and a uniform background cancels any charge. Its O are matched to the perfect film's by the least movement, which also names any vacant site, and a distance from the defect is from the nearest of that site and its H. r²SCAN and LAK are meta-GGAs, and HSE06 is a screened hybrid. A shift is a core electron's binding energy, as XPS sees it, less its element's mean in the perfect cell. An initial-state shift has no hole, and is that of the depth of r²SCAN's 1s level, for the metals too. A shift with the hole comes from the cost in total energy of taking an electron from one atom's O 1s, In 3d, Ga 2p or Zn 2p shell and out of the cell, while the valence electrons relax, without spin, and the atoms and the other core electrons are held. That cost less the 1s level's depth is set against its mean over eight O, or two atoms of that metal, drawn at random from the perfect cell, and the difference is added to the initial-state shift. A defect's cell is aligned with the perfect one on the levels of the half of the atoms that lie furthest from the defect. The atoms described are any hydroxyl's O, the nearest metal to any H on metal and, where electrons are trapped, the nearby metal or pair of metals whose spheres gain most s electrons in r²SCAN. Beside an H, those must also match the metals that hold the electrons in our DFT code. If that leaves no O or no metal, the most changed one is added, which is that within 4 Å whose 1s level the defect moves most, up or down. In, Ga and Zn count as bonded to O within 2.65, 2.35 and 2.5 Å, and to H within 2.45, 2.2 and 2.25, and H to O within 1.3.", "film's_making": "The film is modelled by 8 cubic, periodic and stoichiometric cells of 180 atoms, with no surface and no hydrogen of their own. A learned potential cooled each from a melt, at 10 K/ps from 1,900 to 700 K, at no pressure. r²SCAN relaxed the cells to zero pressure, though a cube keeps a shear stress of about 1 GPa, and aged them: it put a vacancy (neutral, and +2) or a proton at each O, or a hydride beside each metal atom, relaxed, undid that and relaxed again, and kept any form that was over 0.04 eV lower with no O–O or metal–metal bond. A wider search can still find lower ones. A sputtered or ALD film isn't made so, and its structure may differ.", "known_errors": "An initial-state shift can have the wrong sign beside a defect: in our first 450 or so defects, r²SCAN's hole added 0.4 to 1.0 eV at a hydroxyl, and took 0.3 to 1.0 eV from a metal with trapped electrons, 0.2 ± 0.1 from a hydride's metal and 0.1 ± 0.2 from an O beside a vacancy. Beside a charged defect that was alone, with no free carriers, the shifts would be roughly 0.2 eV higher for each positive charge and lower for each negative one, which can be 100% of them, and that isn't added. The few drawn atoms leave the zero of the shifts with a hole unsure by about 0.04 eV, or 8% of a shift of 0.5 eV. In five defects' cells, a cutoff of 600 eV or four k-points moved r²SCAN's shifts by at most 0.01 eV, or 2% of their mean size. Between gases, such shifts were within about 5% of those of PySCF with all electrons, though each metal had only two or three gases. No larger cell was tried, and no second code has repeated a film.", "lab_check": "Against hydroxyls' measured O 1s shifts in eight crystalline hydroxides and oxyhydroxides, r²SCAN's were 14% (0.16 eV) off on average, mostly too small, which passes our bar of 25%. LAK's and HSE06's were 12% off. In amorphous InGaZnO₄, ZnGa₂O₄ and ZnAl₂O₄, seven separations of O 1s from a metal's line, less the same in that metal's own oxide, were 92% (0.23 eV) off in r²SCAN, which misses that bar, though the sources themselves scatter by 0.1 to 0.3 eV. The shifts of metal–metal bonds in GaSe and InSe had the right sign and were 33% too small, but are too few for a test. No shift at a vacancy or a hydride was checked.", "series": "XPS shifts: pairs of H in oxygen vacancies in amorphous Ga₂O₃", "cell": {"name": "cell 1, site 108", "atoms_with_no_defect": "Ga72 O108", "side_Å": 12.95, "film's_density_g/cm³": 5.26}, "charge": "0", "hydrogen_is": "two H on metals", "metals_about_the_vacant_site_in_the_perfect_film": "Ga3", "atoms_within_4_Å_of_the_defect_or_described_below,_by_their_numbers_in_this_cell,_xyz_in_Å": "the vacant site: 0.15 0.15 -0.18; H 179: 0.00 0.00 0.00; H 180: 2.53 0.68 -0.69; Ga 28: 1.67 1.34 -1.76; Ga 55: 0.33 -0.64 1.46; Ga 56: -1.35 0.38 -1.16; O 98: -0.14 1.26 -2.24; O 148: 1.88 0.77 1.60; O 91: 1.90 -0.31 -2.93; O 160: -1.68 -1.20 1.57; O 99: 5.07 0.05 -0.85; O 108: 1.09 2.93 -0.60; O 73: -2.45 1.04 0.22; O 168: 4.05 2.88 -0.98; O 161: -1.65 -1.46 -1.66; Ga 33: 1.57 2.57 1.12; O 89: 1.08 -2.37 1.52; O 93: 0.97 -2.57 -1.22; O 147: 2.32 2.80 -2.99; O 149: -0.14 0.01 3.14; Ga 66: 3.59 0.53 2.33; Ga 1: -2.52 0.38 2.01; Ga 4: 5.57 1.77 -0.12; Ga 3: 4.28 2.64 -2.82; Ga 52: 5.06 -1.39 0.39; Ga 21: -0.82 -3.09 -1.31; O 84: 4.33 0.90 -3.67; O 111: 3.94 -1.21 1.93; O 129: 3.19 3.34 1.57; O 120: 5.15 1.26 1.65; O 170: 3.74 -2.67 -0.21; Ga 34: 1.81 -2.13 -2.84; Ga 9: 5.70 0.15 -2.60; O 106: -2.69 0.86 -2.58; Ga 62: 2.05 -3.18 0.14; Ga 51: 2.83 0.10 -4.45", "atoms": [{"line": "O 1s of atom 91", "is": "the most changed O within 4 Å", "neighbours_(and_how_many_O_each_metal_has)": "Ga at 1.82 Å (4 O), Ga at 1.84 Å (4 O), Ga at 2.04 Å (4 O)", "from_the_defect_Å": 2.53, "in_the_perfect_film": "Ga at 1.83 Å (4 O), Ga at 1.90 Å (4 O), Ga at 1.96 Å (5 O)", "moved_from_there_Å": 0.61, "initial-state_shift_in_r²SCAN_eV": -0.64, "of_which_the_change_from_the_perfect_film_eV": -0.76, "shift_with_the_hole_eV": {"r²SCAN": -0.59, "LAK": -0.58, "HSE06": -0.6}}, {"line": "Ga 2p of atom 55", "is": "the nearest metal to an H on metal", "neighbours": "O at 1.87, 1.88, 2.09 and 2.10 Å; H at 1.62 Å; nearest metal Ga at 3.03 Å", "from_the_defect_Å": 1.62, "in_the_perfect_film": "O at 1.81, 1.86, 1.88, 2.03 and 2.25 Å; nearest metal Ga at 3.07 Å", "moved_from_there_Å": 0.06, "initial-state_shift_in_r²SCAN_eV": 0.83, "of_which_the_change_from_the_perfect_film_eV": 0.41, "shift_with_the_hole_eV": {"r²SCAN": 0.6, "LAK": 0.64, "HSE06": 0.61}}, {"line": "Ga 2p of atom 28", "is": "the nearest metal to an H on metal", "neighbours": "O at 1.87, 2.01, 2.04 and 2.05 Å; H at 1.52 Å; nearest metal Ga at 3.10 Å", "from_the_defect_Å": 1.52, "in_the_perfect_film": "O at 1.83, 1.85, 1.85 and 1.90 Å; nearest metal Ga at 2.80 Å", "moved_from_there_Å": 0.61, "initial-state_shift_in_r²SCAN_eV": -0.29, "of_which_the_change_from_the_perfect_film_eV": -0.49, "shift_with_the_hole_eV": {"r²SCAN": -0.4, "LAK": -0.37, "HSE06": -0.47}}], "other_atoms_within_4_Å": {"columns": "the atom (and its neighbours), its distance from the defect in Å, its initial-state shift in r²SCAN, and the change in that from the perfect film, in eV", "rows": ["Ga 56 (4 O and 1 H, was 5 O) 1.81 0.64 0.67", "O 98 (Ga3) 2.36 0.31 0.33", "O 148 (Ga3) 2.38 0.08 0.20", "O 160 (Ga3) 2.60 -0.07 -0.09", "O 99 (Ga3) 2.62 -0.13 0.00", "O 108 (Ga3) 2.67 -0.36 -0.57", "O 73 (Ga3) 2.67 0.50 0.38", "O 168 (Ga3) 2.69 -0.34 0.00", "O 161 (Ga3) 2.75 0.49 0.29", "Ga 33 (4 O) 2.79 0.16 0.03", "O 89 (Ga3) 3.01 0.85 0.10", "O 93 (Ga3) 3.01 0.42 0.29", "O 147 (Ga4, was Ga3) 3.13 0.60 0.51", "O 149 (Ga3) 3.14 0.24 -0.01", "Ga 66 (4 O) 3.20 0.03 0.12", "Ga 1 (4 O) 3.24 0.03 0.13", "Ga 4 (6 O) 3.28 -0.39 0.12", "Ga 3 (5 O) 3.38 0.13 0.16", "Ga 52 (5 O) 3.44 -0.17 0.07", "Ga 21 (4 O) 3.46 0.46 0.15", "O 84 (Ga3) 3.48 0.36 0.07", "O 111 (Ga3) 3.53 0.06 0.07", "O 129 (Ga3) 3.56 0.32 0.03", "O 120 (Ga3) 3.56 -0.62 0.01", "O 170 (Ga3) 3.59 -0.07 0.10", "Ga 34 (4 O, was 5 O) 3.61 -0.13 -0.03", "Ga 9 (4 O) 3.73 0.22 0.04", "O 106 (Ga3, was Ga4) 3.78 -0.19 0.23", "Ga 62 (4 O) 3.79 0.20 0.10", "Ga 51 (4 O) 3.82 -0.16 -0.12"]}, "initial-state_shifts_in_r²SCAN_of_the_cell's_107_O": {"mean_change_from_the_perfect_film_of_the_19_within_4_Å_eV": 0.06, "greatest_eV": {"here": 0.85, "at_the_same_sites_in_the_perfect_film": 0.75}, "number_over_+0.8_eV": {"here": 1, "at_the_same_sites_in_the_perfect_film": 0}}, "mean_seconds_for_one_hole_on_16_vCPUs,_with_the_last_two_starting_from_r²SCAN's_orbitals": {"the start in PBEsol": 370, "r²SCAN": 467, "LAK": 462, "HSE06": 3022}, "run_times": ["r²SCAN ground state, with core levels and field gradients, in VASP, 2 runs (180 to 181 atoms): 492 to 697 s each on 16 vCPUs (AMD EPYC).", "single points with a core hole in r²SCAN, then LAK, then HSE06, in VASP, 3 runs (181 atoms): 3,251 to 5,852 s each on 16 vCPUs (AMD EPYC, Intel Xeon).", "LAK ground state, with core levels and field gradients, in VASP (181 atoms): 861 s on 16 vCPUs (AMD EPYC).", "HSE06 ground state, with core levels and field gradients, in VASP (181 atoms): 2,348 s on 16 vCPUs (Intel Xeon)."]}